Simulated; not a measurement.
{"formula": "Sr6Au3P", "space_group": "P2_1/c", "property": "Mössbauer parameters", "of": {"nucleus": "197Au"}, "method": {"name": "r²SCAN", "program": "dft", "known_error": "Those of linear gold(I) were 11 to 38% too small, and those of square-planar gold(III) up to 1.9 mm/s off, most of all where the measured one is near zero."}, "notes": ["Spin–orbit coupling is left out, which can move the gradients at and beside Au. In our tests it moved some heavy elements' by next to nothing, and Bi's in Bi₂Se₃ by over half.", "Where the asymmetry is near 1, the signs and Vzz's axis say little.", "The line was fitted to shifts from −1.47 to +2.45 mm/s, so one outside that range may be further off."], "values": {"sites": {"Au1": {"isomer_shift_mm_per_s": null, "quadrupole_splitting_mm_per_s": -0.96, "Vzz_1e21_V_per_m2": -8.11, "asymmetry": 0.86, "Vzz_axis": "at 70° to its shortest bond (to Sr)"}, "Au2": {"isomer_shift_mm_per_s": null, "quadrupole_splitting_mm_per_s": 1.63, "Vzz_1e21_V_per_m2": 14.2, "asymmetry": 0.71, "Vzz_axis": "at 16° to its shortest bond (to Sr)"}}}, "structure": {"cell": {"a": 7.603, "b": 8.293, "c": 13.391, "beta": 122.93}, "sites": [["Sr", "4e", 0.112, 0.1763, 0.4328], ["Sr", "4e", 0.2573, 0.6885, 0.4242], ["Sr", "4e", 0.4085, 0.0511, 0.2553], ["Au", "2a", 0, 0, 0], ["Au", "4e", 0.1879, 0.1065, 0.7357], ["P", "2d", 0.5, 0, 0.5]], "relaxed_in": "r²SCAN", "starting_structure": "a calculated one from the Alexandria database"}, "ground_state": {"method": "r²SCAN", "program": "dft", "energy_above_hull_meV_per_atom": 76, "magnetic_order": "none"}, "notes_on_the_results": {"notes": ["The parameters are for atoms at rest. Velocities are for the γ ray of 77.3 keV. The splitting has the sign of eQVzz, for the ground level's tabulated quadrupole moment Q of +547 mb (Stone, IAEA, INDC(NDS)-0833, 2021). A site's number counts its element's sites in the structure's order.", "At Au1 the isomer shift comes out as +8.63 mm/s.", "At Au2 the isomer shift comes out as +6.94 mm/s.", "By Löwdin's projections in the DFT code, Au1's d orbitals hold 9.69 electrons, and dxy + dx²−y² − (dxz + dyz)/2 − dz² is 0.00, with z along the axis of Vzz; Au2's d orbitals hold 9.73 electrons, and dxy + dx²−y² − (dxz + dyz)/2 − dz² is 0.00, with z along the axis of Vzz. These counts move charge from anions to cations, so they compare only between sites with like neighbours, and to about 0.03 electron. A positive imbalance makes Vzz more positive, but uneven p orbitals, which aren't counted, often outweigh it.", "The isomer shift is against a source in Pt, from the density at the nucleus by a straight line that is fitted to the measured shifts of 12 sites. It misses those by nearly a fifth of their range, so the shift isn't given as a value."]}, "run_times": {"this_property": ["r²SCAN single point with electric field gradients (20 atoms, 294 k-points): 67 s on 16 vCPUs (Intel Xeon).", "r²SCAN single point with electric field gradients on a coarser k-mesh as a check (20 atoms, 126 k-points): 78 s on 4 vCPUs (Intel Xeon).", "r²SCAN single point (20 atoms, 126 k-points): 70 s on 16 vCPUs (Intel Xeon).", "Together these used 42 vCPU-minutes."]}}